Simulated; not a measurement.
{"formula": "C12H10Li2O6", "space_group": "C2/c", "property": "band gap under pressure", "method": {"name": "r²SCAN+rVV10, from cells of slightly less and more volume with the shape and atoms relaxed, at 0 K", "program": "dft", "known_error": "In our tests of r²SCAN on nine mostly stiff crystals without moments, the gap's dE/d ln V was on average 1.0 eV from the measured one and its dE/dP 7 meV per GPa, though a soft crystal's error per GPa can be many times that."}, "notes": ["The remaining notes are on the crystal's structure and ground state.", "The gap in r²SCAN+rVV10 is typically 20 to 30% too narrow, by our tests."], "caution": "Some of these results are doubtful; see the notes after them.", "structure": {"cell": {"a": 23.39, "b": 6.6, "c": 7.466, "beta": 91.17}, "sites": [["Li", "8f", 0.0316, 0.1888, 0.4018], ["H", "8f", 0.0587, 0.4623, 0.6408], ["H", "8f", 0.0619, 0.2401, 0.7136], ["H", "8f", 0.1423, 0.3242, 0.3298], ["H", "8f", 0.1584, 0.1277, 0.7851], ["H", "8f", 0.2469, 0.3748, 0.3544], ["C", "8f", 0.0813, 0.1859, 0.0398], ["C", "8f", 0.1442, 0.2225, 0.054], ["C", "8f", 0.1692, 0.2952, 0.2161], ["C", "8f", 0.1779, 0.1827, 0.9087], ["C", "8f", 0.2272, 0.3233, 0.2298], ["C", "8f", 0.2374, 0.2143, 0.918], ["O", "8f", 0.0495, 0.2633, 0.1577], ["O", "8f", 0.0638, 0.3217, 0.6049], ["O", "8f", 0.0615, 0.0826, 0.911]], "relaxed_in": "r²SCAN+rVV10", "starting_structure": "a measured one from the Crystallography Open Database"}, "values": {"gap_slope_with_pressure_meV_per_GPa": -66.2, "gap_slope_with_log_volume_eV": 1.55, "least_direct_gap_slope_with_log_volume_eV": 1.55, "hydrostatic_bulk_modulus_GPa": 23.4}, "ground_state": {"method": "r²SCAN+rVV10", "program": "dft", "energy_above_hull_meV_per_atom": 117, "band_gap_eV": 2.52, "magnetic_order": "none"}, "notes_on_the_results": {"notes": ["With 2% less and more volume (steps of 0.02 in ln V), and the shape and atoms relaxed, the pressure changes by +0.49 and −0.44 GPa, which is a bulk modulus of 23.4 GPa. Each 1% of volume changes a by 0.17%, b by 0.36% and c by 0.46%, and the angles too.", "The r²SCAN+rVV10 gap changes by −32 meV when squeezed and by +30 meV when stretched, so dE/d ln V is 1.55 eV and dE/dP is −66.2 meV per GPa.", "The gap stays direct, so the least direct gap has nearly the same slope.", "Its elastic constants didn't settle whether the structure is mechanically stable, and these results are for it with its symmetry kept."]}, "run_times": {"this_property": ["r²SCAN+rVV10 relaxation in a fixed cell, 7 runs (60 atoms, 72 k-points): from 14 s (2 steps) to 54 s (8 steps) on 16 vCPUs (AMD EPYC), summing to 4.2 min.", "r²SCAN+rVV10 single point with band energies, 3 runs (60 atoms, 25 k-points, bands at 26 k-points): 12 to 13 s each on 16 vCPUs (AMD EPYC), summing to 37 s.", "Together these used 77 vCPU-minutes."]}}